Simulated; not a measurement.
{"step": "Al(dmap)(CH3)2* → Al(dmap)(CH3)* + CH3*", "abbreviations": {"dmap": "1-dimethylamino-2-propoxide, C5H12NO"}, "face": "Cu(111)", "about": "Part of a network of reactions for the thermal atomic layer deposition of Cu on itself. The slab was cut from the crystal at rev-vdW-DF2's lattice (a = 3.608 Å), and is 6.2 Å thick, with its lowest 50% of atoms held. In rev-vdW-DF2's tests of this slab with Cl, CO and an adatom, a finer k-mesh than the energies' moved an energy of adsorption by up to 0.02 eV (1.4%), a wider cell (where the site was the same) by 0.03 eV (2.2%), and more held layers by 0.04 eV (3.0%), where the percentages are of those energies' mean size.", "method": "Plane-wave PAW DFT in our DFT code. rev-vdW-DF2 made the structures and vibrations, from starts that learned potentials proposed, and r²SCAN+rVV10, optB88-vdW and RPBE are single points on those structures. optB88-vdW is close kin to rev-vdW-DF2, so their agreement shows little, and RPBE has no dispersion, so it binds large fragments too weakly. A star marks what is adsorbed. Each fragment is alone in its cell on a clean face, where a film that grows is crowded and rough. Energies are electronic, with no zero-point energy unless they say so. The slab is Cu100, with its lowest 50 atoms held, in a cell of 1.41 nm² by 25 Å, with a dipole correction. Its k-mesh is 2×2 shifted for structures and 3×3 shifted for energies, which are extrapolated from a Gaussian smearing of 0.2 eV. Each energy had a search for lower electronic states. rev-vdW-DF2's also tested for a magnet, and the other methods have spin only where it found one. Wavenumbers are with the slab held still, so by the reduced mass the stretch of a bond to one of its atoms is too low, by up to about half where that atom is much the lighter. Reactants and products are each at their lowest found, and apart, from runs that aren't among those timed here. Free molecules and solids were relaxed in rev-vdW-DF2 too, in cells and meshes of their own, and each method has one cutoff for them and the slab. Atoms count as bonded within 1.22 times the sum of their covalent radii plus 0.1 Å, and hollows of different stacking aren't told apart.", "search": "The learned potential PET-MAD began 18 scans and 40 guesses with the bonds half made, and refined the lowest, which it also tried at 24 other places. Another learned potential climbed from 32 copies of the lowest tops. DFT tried 4 of the lowest paths, and a lower one may exist. Moves between sites and conformers are taken to be faster than the step. One calculator jumped between all these structures, which is the likely cause of any warning on its trajectory's energy.", "known_errors": ["Against 15 barriers of small molecules on Ru, Rh, Ir and NiAl, derived from measurements (three are those of functionals that match molecular beams, one of them RPBE), the mean absolute error was 0.41 eV (46% of the mean size) in rev-vdW-DF2, 0.50 (55%) in r²SCAN+rVV10, 0.35 (39%) in optB88-vdW and 0.16 (18%) in RPBE. On average rev-vdW-DF2 put the 7 from the gas 0.56 eV (77%) too low, the 5 splittings on the surface 0.29 eV (31%) too low and the 3 recombinations 0.28 eV (22%) too high. In rev-vdW-DF2, 29 differences between them of over 0.2 eV (0.87 on average) were 58% off, and 86% had the right sign. So rev-vdW-DF2 missed our pass mark (0.2 eV and 25%, with differences under 50% off and 85% right in sign). RPBE met it. Trends between faces are barely tested. No measured case had a halogen, a precursor or a large ligand, or was on Mo or a silicide.", "In all 26 whole reactions that were checked against tabulated enthalpies (of metal halides, carbonyls and RuO₄), all four methods put the way from the gaseous precursor to the film too far uphill, by a mean 1.6 to 1.9 eV a molecule (47% to 57% of the mean size). Their spread doesn't show this error, and how it's shared among the steps is unknown.", "A random 162 steps were searched again on PET-MAD alone, about three times as hard and from another seed. In rev-vdW-DF2 its top was over 0.1 eV lower (about 14% of a typical barrier) in 24, and that much higher in 11. Only 10 of the lower ones were converged saddles that lead to the products, and those were at most 0.5 eV lower.", "As a test of the program alone, VASP made r²SCAN+rVV10 single points on the same structures for 1099 steps of smaller fragments without spin. Its barriers differed from our DFT code's by a mean 0.004 eV (0.6% of their mean size), and by at most 0.03."], "outcome": "The top is a saddle that was converged on DFT's forces, with a negative curvature along its mode. DFT relaxations from its two sides gave the structures before and after it. Those could stop at 0.05 eV/Å, so either may be a shelf and no true minimum.", "top_above_the_reactants_eV": {"rev-vdW-DF2": 0.52, "r²SCAN+rVV10": 0.37, "optB88-vdW": 0.65, "RPBE": 0.91, "range": "0.54 eV, 88% of their mean size (0.28 eV without RPBE)"}, "top_above_the_free_molecule_eV": {"rev-vdW-DF2": -0.43, "r²SCAN+rVV10": -0.88, "optB88-vdW": -0.49, "RPBE": 1.38, "range": "2.26 eV, 284% of their mean size (0.45 eV without RPBE)", "signs": "differ, but only by RPBE's"}, "reaction_energy_eV": {"rev-vdW-DF2": 0.06, "r²SCAN+rVV10": -0.13, "optB88-vdW": 0.2, "RPBE": 0.33, "range": "0.46 eV, 256% of their mean size (0.33 eV without RPBE)", "signs": "differ"}, "rates": {"about": "By transition-state theory, at kT/h over the highest in free energy of the top and the two sides, with no tunnelling, diffusion or count of equivalent paths. Where two fragments meet, a constant is per site, and is to be multiplied by both coverages. The adsorbate's atoms vibrate harmonically on a rigid slab, with imaginary modes and those under 50 cm⁻¹ raised to that, which understates the entropy of what is loosely bound.", "°C": [200, 300, 400], "forward": {"rev-vdW-DF2_zero_point_change_to_the_top_eV": 0.0, "rev-vdW-DF2_prefactor_over_the_top_at_300_°C_per_s": "6.9e+11", "log10_rate_constant_per_s": {"rev-vdW-DF2": [6.3, 7.3, 8.0], "r²SCAN+rVV10": [7.9, 8.6, 9.1], "optB88-vdW": [5.0, 6.2, 7.0], "RPBE": [2.1, 3.8, 5.0], "range": [5.8, 4.8, 4.1], "range_without_RPBE": [2.9, 2.4, 2.1]}}, "backward": {"rev-vdW-DF2_zero_point_change_to_the_top_eV": 0.02, "rev-vdW-DF2_prefactor_over_the_top_at_300_°C_per_s": "1.7e+12", "log10_rate_constant_per_s": {"rev-vdW-DF2": [7.2, 8.0, 8.6], "r²SCAN+rVV10": [6.7, 7.6, 8.3], "optB88-vdW": [7.3, 8.2, 8.8], "RPBE": [5.9, 7.0, 7.7], "range": [1.4, 1.2, 1.1], "range_without_RPBE": [0.6, 0.6, 0.5]}}, "from_the_gas": {"about": "Of an ideal gas that is trapped at every collision, and then either leaves or takes this step, on 15 sites a nm².", "collisions_per_site_and_s_at_10_Pa": [6400.0, 5800.0, 5400.0], "log10_chance_per_collision": {"rev-vdW-DF2": [-2.0, -2.7, -3.1], "r²SCAN+rVV10": [0.0, 0.0, -0.2], "optB88-vdW": [-1.4, -2.1, -2.6], "RPBE": [-21.2, -18.5, -16.6], "range": [21.2, 18.5, 16.4], "range_without_RPBE": [2.0, 2.7, 2.9]}}}, "in_rev-vdW-DF2": {"apart": {"Al(dmap)(CH3)2*": "O to 1 Cu", "Al(dmap)(CH3)*": "Al to 3 Cu; O to 1 Cu", "CH3*": "C to 3 Cu"}, "along_the_path": {"before": {"eV_against_the_top_on_the_structures_mesh": -0.48, "parting_Al1–C6_Å": 1.97, "bonded": "O to 1 Cu"}, "top": {"eV_against_the_top_on_the_structures_mesh": 0.0, "parting_Al1–C6_Å": 2.59, "bonded": "Al to 3 Cu; C to 1 Cu; O to 1 Cu"}, "after": {"eV_against_the_top_on_the_structures_mesh": -0.46, "parting_Al1–C6_Å": 4.23, "bonded": "Al to 3 Cu; C to 3 Cu; O to 1 Cu"}}, "at_the_top": {"bonds_to_the_slab_Å": {"Al1–Cu(s)": [2.5, 2.74, 2.74], "C6–Cu(s)": [2.1], "O16–Cu(s)": [2.2]}, "own_bonds_Å": {"Al1–C2": 1.98, "C10–C14": 1.52, "Al1–O16": 1.81, "C14–O16": 1.43, "C14–C17": 1.53, "Al1–N20": 2.16, "C17–N20": 1.49, "N20–C21": 1.48, "N20–C25": 1.49}, "bader_charge_e": 0.25, "bader_charges_e": {"Al1": 2.2, "C2": -0.69, "C6": -0.37, "C10": 0.02, "C14": 0.51, "O16": -1.28, "C17": 0.27, "N20": -1.09, "C21": 0.3, "C25": 0.27}, "work_function_eV": {"clean": 5.04, "with_it": 3.58}, "d_band_centre_of_the_bonded_atoms_when_clean_eV": -2.45, "largest_move_of_a_slab_atom_Å": 0.3, "wavenumbers_cm-1": "123i 30 55 56 88 93 107 126 137 160 182 194 199 223 233 238 246 268 276 298 326 349 397 414 473 495 529 578 616 625 632 654 693 821 852 911 922 975 999 1060 1067 1081 1112 1162 1168 1183 1202 1217 1256 1293 1318 1347 1351 1355 1388 1389 1400 1411 1416 1422 1428 1429 1434 1446 1454 1456 2694 2846 2890 2910 2910 2914 2923 2929 2975 2979 2981 2989 2998 3005 3013 3019 3042 3058", "structure_Å": "Al1 0.00 0.00 2.31; C2 -1.22 1.20 3.31; H3 -1.05 2.27 3.09; H4 -1.17 1.07 4.41; H5 -2.25 0.97 3.01; C6 1.99 1.63 2.05; H7 2.35 2.69 1.91; H8 1.25 1.81 2.86; H9 2.85 1.09 2.46; C10 -1.58 -3.45 3.52; H11 -1.34 -4.20 4.30; H12 -2.36 -2.77 3.90; H13 -1.98 -3.99 2.65; C14 -0.34 -2.66 3.13; H15 0.41 -3.37 2.70; O16 -0.66 -1.68 2.15; C17 0.25 -1.92 4.32; H18 -0.55 -1.38 4.85; H19 0.75 -2.60 5.03; N20 1.23 -0.89 3.85; C21 1.61 -0.02 4.98; H22 2.35 0.72 4.65; H23 2.04 -0.63 5.80; H24 0.72 0.50 5.36; C25 2.45 -1.58 3.34; H26 2.87 -2.23 4.13; H27 3.20 -0.84 3.05; H28 2.21 -2.19 2.46; Cu(s) 1.30 0.71 0.29; Cu(s) 0.00 -1.56 0.06; Cu(s) -1.26 0.69 -0.02"}}, "notes": ["Whatever has over nine atoms other than H is in a wider cell than the rest. Each energy is taken against its own cell's clean slab.", "In RPBE the reactant lies above the free molecule at this structure, so that method's rates here mean little.", "No barrier was sought between the gas and its adsorbed state."], "run_times": ["a search for a fragment's poses with the learned potential PET-MAD (128 atoms): 1,518 s on 16 vCPUs (AMD EPYC).", "a search for a step's saddles with the learned potential PET-MAD (128 atoms): 1,257 s on 16 vCPUs (Intel Xeon).", "rev-vdW-DF2 search for a saddle and its ends in our DFT code, with the learned potential PET-MAD choosing the steps, 2 runs (128 atoms): 1,662 to 3,950 s each on 16 vCPUs (AMD EPYC).", "rev-vdW-DF2 relaxation of a slab in our DFT code (100 atoms): 52 s on 16 vCPUs (AMD EPYC).", "rev-vdW-DF2 single point on a slab in our DFT code, with a search for lower electronic states, 3 runs (100 to 128 atoms): 39 to 2,345 s each on 16 vCPUs (AMD EPYC, Intel Xeon).", "r²SCAN+rVV10 single point on a slab in our DFT code, with a search for lower electronic states, 2 runs (100 to 128 atoms): 264 to 690 s each on 16 vCPUs (AMD EPYC, Intel Xeon).", "optB88-vdW single point on a slab in our DFT code, with a search for lower electronic states, 2 runs (100 to 128 atoms): 131 to 194 s each on 16 vCPUs (AMD EPYC, Intel Xeon).", "RPBE single point on a slab in our DFT code, with a search for lower electronic states, 2 runs (100 to 128 atoms): 118 to 374 s each on 16 vCPUs (Intel Xeon).", "searches for saddles and their ends with a learned potential, and not DFT (128 atoms): 27 s on one shared H100.", "rev-vdW-DF2 force constants of an adsorbate by finite differences in our DFT code, 5 runs (128 atoms): 1,030 to 4,901 s each on 16 vCPUs (AMD EPYC, Intel Xeon)."]}